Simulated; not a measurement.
{"formula": "ZnIn2Te2S2", "space_group": "P1", "property": "Bader charges", "method": {"name": "r²SCAN+rVV10, with Bader's analysis of the density", "program": "our DFT code", "known_error": "In our tests on over 100 crystals, our DFT code's and VASP's mean charges of an element differed by 0.01 e in the median, and by about 0.3 e at most, in perchlorates, where our DFT code's match a calculation with all the electrons."}, "notes": ["A Bader charge is not an oxidation state: in a salt it's usually smaller, and in an alloy it also counts how the atoms share the space.", "Our own script averages the atoms' charges, and gives any maximum of the density on a bond between two like atoms of a non-metal or metalloid to those atoms.", "The values leave out spin–orbit coupling.", "The remaining notes are on the crystal's structure and ground state.", "The gap in r²SCAN+rVV10 is typically 20 to 30% too narrow, by our tests."], "structure": {"cell": {"a": 5.654, "b": 5.936, "c": 7.127, "alpha": 67.29, "beta": 66.62, "gamma": 89.88}, "sites": [["Zn", "1a", 0, 0, 0], ["In", "1a", 0.2737, 0.7733, 0.5093], ["In", "1a", 0.4928, 0.5381, 0.0169], ["Te", "1a", 0.063, 0.1518, 0.2833], ["Te", "1a", 0.8631, 0.3711, 0.7302], ["S", "1a", 0.3731, 0.9038, 0.7688], ["S", "1a", 0.6528, 0.6617, 0.2485]], "relaxed_in": "r²SCAN+rVV10", "starting_structure": "a calculated one from the Open Quantum Materials Database"}, "values": {"mean_charges_e": {"Zn": 0.77, "In": 1.07, "Te": -0.53, "S": -0.92}, "mean_basin_volumes_Å3": {"Zn": 15.2, "In": 21.4, "Te": 40.2, "S": 30.4}}, "ground_state": {"method": "r²SCAN+rVV10", "program": "our DFT code", "energy_above_hull_meV_per_atom": 46, "magnetic_order": "none"}, "run_times": {"this_property": ["Our DFT code, r²SCAN+rVV10 single point with Bader charges (7 atoms, 245 k-points): 15 s on 16 vCPUs (AMD EPYC)."]}}